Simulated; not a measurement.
{"formula": "AgBi4F13", "space_group": "I-4", "property": "Seebeck coefficient against doping and temperature", "of": {"carriers": "holes"}, "method": {"name": "Boltzmann equation at a constant relaxation time, on r²SCAN's bands with spin–orbit coupling", "program": "The DFT code and BoltzTraP2 26.3.1", "known_error": "In our only tests with gaps over 1 eV in r²SCAN, on three oxides and TiCoSb, whose gaps reach 2.2 eV, it fell short of all 14 measured coefficients, typically by a third."}, "notes": ["BoltzTraP2 interpolated the bands from 109 k-points that symmetry leaves distinct, and misses further points near the edges by about 2 meV.", "Each mass is that of one parabolic band with as many holes and the same conductivity or Seebeck coefficient.", "While one sign of carrier conducts, the coefficient depends on how the relaxation time changes with energy, and not on its length. The second set of values has scattering in proportion to the density of states, which in doped crystals missed measurements by more, nearly always falling short, and sometimes had the wrong sign.", "Doping only moves the Fermi level in the static crystal's bands, which is crude at 10²¹ per cm³. Phonon drag and polarons are left out, and whether the crystal can be so doped or so heated isn't calculated.", "The remaining notes are on the crystal's structure and ground state.", "r²SCAN puts Cu's and Ag's filled d levels too high, so such a compound's gap is typically 1 to 2 eV too narrow, and can close.", "With spin–orbit coupling a gap in r²SCAN is usually too narrow, so it needn't be nearer the real one than the gap without."], "caution": "Some of these results are doubtful; see the notes after them.", "structure": {"cell": {"a": 9.093, "c": 6.043}, "sites": [["Ag", "2a", 0, 0, 0], ["Bi", "8g", 0.0618, 0.2976, 0.5095], ["F", "2c", 0, 0.5, 0.25], ["F", "8g", 0.0665, 0.3588, 0.8935], ["F", "8g", 0.0834, 0.8588, 0.6871], ["F", "8g", 0.1204, 0.7704, 0.2765]], "relaxed_in": "r²SCAN", "starting_structure": "a guess, made by putting other elements into another crystal's structure, and relaxing or resizing it with learned potentials"}, "values": {"net_doping_per_cm3": [1e+18, 1e+19, 1e+20, 1e+21], "seebeck_coefficient_microvolt_per_K": {"300 K": [792, 593, 394, 189], "600 K": [811, 612, 414, 210], "900 K": [821, 622, 423, 220]}, "seebeck_coefficient_with_scattering_by_density_of_states_microvolt_per_K": {"300 K": [799, 601, 402, 197], "600 K": [815, 616, 418, 214], "900 K": [823, 625, 426, 223]}, "seebeck_coefficient_by_axis_microvolt_per_K": {"a": {"300 K": [804, 605, 406, 204], "600 K": [818, 619, 420, 217], "900 K": [825, 627, 428, 225]}, "c": {"300 K": [791, 593, 394, 188], "600 K": [811, 612, 413, 210], "900 K": [820, 622, 423, 220]}}, "conductivity_over_relaxation_time_1e18_per_ohm_m_s": {"300 K": [0.00054, 0.0054, 0.054, 0.49], "600 K": [0.00029, 0.0029, 0.029, 0.27], "900 K": [0.00019, 0.0019, 0.019, 0.18]}, "conductivity_over_relaxation_time_by_axis_1e18_per_ohm_m_s": {"a": {"300 K": [4.4e-05, 0.00044, 0.0044, 0.041], "600 K": [2.6e-05, 0.00026, 0.0025, 0.024], "900 K": [1.7e-05, 0.00017, 0.0017, 0.016]}, "c": {"300 K": [0.0015, 0.015, 0.15, 1.4], "600 K": [0.00082, 0.0082, 0.082, 0.75], "900 K": [0.00054, 0.0054, 0.054, 0.5]}}, "fermi_level_below_the_valence_band_top_eV": {"300 K": [-0.21, -0.15, -0.09, -0.03], "600 K": [-0.45, -0.33, -0.21, -0.09], "900 K": [-0.7, -0.52, -0.34, -0.15]}, "conductivity_mass_in_electron_masses": {"300 K": [52, 52, 53, 57], "600 K": [97, 97, 98, 110], "900 K": [150, 150, 150, 160]}, "seebeck_mass_in_electron_masses": {"300 K": [10, 10, 9.9, 8.7], "600 K": [5.8, 5.8, 5.8, 5.3], "900 K": [4.2, 4.2, 4.2, 3.8]}, "highest_power_factor_over_relaxation_time_1e10_W_per_m_K2_s": {"300 K": 1.8, "600 K": 1.2, "900 K": 0.86}, "doping_at_that_power_factor_per_cm3": {"300 K": 9e+20, "600 K": 1e+21, "900 K": 1e+21}, "seebeck_coefficient_at_that_power_factor_microvolt_per_K": {"300 K": 200, "600 K": 210, "900 K": 220}, "gap_of_these_bands_eV": 3.49}, "ground_state": {"method": "r²SCAN", "program": "dft", "energy_above_hull_meV_per_atom": 0, "magnetic_order": "none"}, "notes_on_the_results": {"notes": ["The holes are so heavy that they may hop rather than move in bands, which the calculation assumes.", "The bands have a gap of 3.49 eV, against a gap of 4.33 eV without spin–orbit coupling.", "Within 0.3 eV of their top, the valence bands have maxima at the zone-boundary point k = (1, 0, 0) (one valley) and at the zone-boundary point k = (1, 0, 0) (one valley, 0.08 eV lower). Here k is in the reciprocal axes of the conventional cell. Valleys with a barrier of under 15 meV between them count as one.", "The values without an axis are for grains of all orientations side by side. It can conduct under 5% as well in the plane of a and b as it does at best, so the coefficient there is of little use.", "The highest power factor is sought among the dopings of 10¹⁷ to 10²¹ per cm³ that give the coefficient the carriers' own sign, and leave the Fermi level within 0.5 eV of the gap. At 600 and 900 K it is still rising at one of those limits."]}, "run_times": {"this_property": ["r²SCAN+SOC single point with band energies, 2 runs (18 atoms, 45 k-points): 24 s (bands at 28 k-points) and 76 s (bands at 117 k-points) on 16 vCPUs (AMD EPYC).", "BoltzTraP2, band interpolation and Boltzmann transport (18 atoms, 18 bands, 109 irreducible k-points): 5 s on 4 vCPUs (AMD EPYC).", "BoltzTraP2, band interpolation and search for valleys (18 atoms, 18 bands, 109 irreducible k-points): 3 s on 4 vCPUs (AMD EPYC).", "Together these used 27 vCPU-minutes."]}}